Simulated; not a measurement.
{"formula": "C8H20NiO8", "space_group": "P-1", "property": "magnetic ground state among collinear orders", "method": {"name": "r²SCAN+rVV10", "program": "dft", "known_error": "On insulators without a U in our tests, it told rightly whether a magnet has a net moment or is an antiferromagnet in 124 of 135, missed measured ordered moments by 0.4 μB on average, and gave an order to 9 of 22 that really have none. Its competing phases and elements may have used one too. Put on one zero, their energies agreed within 0.13 meV per atom in nine of ten, but about one magnetic run in fifty ended in another state."}, "notes": ["The moments are spins alone, and a site's is that within a sphere whose radius is about 0.4 of its atom's shortest bond.", "A label such as O3 counts that element's sites, in the structure's order.", "Without a U, the gap in r²SCAN+rVV10 of a compound with moments on an open d shell can be several times too narrow."], "caution": "Some of these results are doubtful; see the notes after them.", "structure": {"cell": {"a": 4.779, "b": 6.197, "c": 10.317, "alpha": 74.31, "beta": 85.83, "gamma": 77.16}, "sites": [["Ni", "1a", 0, 0, 0], ["H", "2i", 0.0761, 0.513, 0.3861], ["H", "2i", 0.177, 0.3263, 0.8189], ["H", "2i", 0.2259, 0.0945, 0.4013], ["H", "2i", 0.2543, 0.6479, 0.951], ["H", "2i", 0.2936, 0.6944, 0.5438], ["H", "2i", 0.4217, 0.0994, 0.8351], ["H", "2i", 0.3636, 0.5663, 0.2755], ["H", "2i", 0.4127, 0.2726, 0.5673], ["H", "2i", 0.4955, 0.7558, 0.9858], ["H", "2i", 0.4706, 0.8599, 0.6989], ["C", "2i", 0.1338, 0.2437, 0.1977], ["C", "2i", 0.2965, 0.4391, 0.3608], ["C", "2i", 0.3073, 0.2201, 0.3189], ["C", "2i", 0.4903, 0.3922, 0.4805], ["O", "2i", 0.0961, 0.6096, 0.8272], ["O", "2i", 0.2138, 0.159, 0.8325], ["O", "2i", 0.2312, 0.103, 0.1255], ["O", "2i", 0.3161, 0.7112, 0.0212]], "relaxed_in": "r²SCAN+rVV10", "starting_structure": "a measured one from the Crystallography Open Database"}, "values": {"magnetic_order": "antiferromagnetic", "kind_of_order_is_decided_in_this_method": true, "net_moment_μB_per_formula_unit": 0.0, "site_moments_μB": {"Ni": [1.68, -1.68], "O3": [0.03, -0.03]}, "list_of_orders": [{"order": "the ground state's order (spins opposed in none of the Ni–Ni pairs at 4.78 Å, all at 6.20 Å and none at 10.32 Å)", "energy_meV_per_magnetic_atom": -1.1}, {"order": "spins opposed in none of the Ni–Ni pairs at 4.78 Å, all at 6.20 Å and all at 10.32 Å", "energy_meV_per_magnetic_atom": -1.1}, {"order": "spins opposed in all of the Ni–Ni pairs at 4.78 Å, none at 6.20 Å and none at 10.32 Å", "energy_meV_per_magnetic_atom": -1.0}, {"order": "spins opposed in all of the Ni–Ni pairs at 4.78 Å, none at 6.20 Å and all at 10.32 Å", "energy_meV_per_magnetic_atom": -1.0}, {"order": "parallel spins", "energy_meV_per_magnetic_atom": 0}]}, "ground_state": {"method": "r²SCAN+rVV10", "program": "dft", "energy_above_hull_meV_per_atom": 55}, "notes_on_the_results": {"notes": ["By their coarse meshes of k-points, the list's energies can be several meV off.", "Its volume ends 7% smaller than in the measured structure from which it began. The calculation leaves out thermal and zero-point expansion.", "Spins are parallel out to 4.78 Å, and opposed in all of the Ni–Ni pairs at 6.20 Å and in all at 6.93 Å. The spins form alternating (010) layers, 5.8 Å apart.", "This is the lowest state found from nine collinear starts. The list's distances and energies, per Ni, are from rougher runs with fewer k-points, on the structure relaxed from parallel spins. With the full k-points, and relaxed only where that promised a gain, this state lies 1.1 meV per Ni below parallel spins. Relaxing this order promised next to no gain, so its structure is the one to which the parallel start relaxed. The list leaves out further states, from 0.0 up.", "Removing the spin costs 2.0 eV with no atom moved, so that wasn't relaxed."]}}